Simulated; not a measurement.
{"step": "CH3CH* + O* → CH3C* + OH*", "face": "Rh(111)", "about": "Part of a network of reactions for the thermal atomic layer deposition of Rh on itself. The slab was cut from the crystal at rev-vdW-DF2's lattice (a = 3.811 Å), and is 6.6 Å thick, with its lowest 50% of atoms held. In rev-vdW-DF2's tests of this slab with Cl, CO and an adatom, a finer k-mesh than the energies' moved an energy of adsorption by up to 0.01 eV (0.6%), a wider cell (where the site was the same) by 0.04 eV (2.1%), and more held layers by 0.06 eV (3.0%), where the percentages are of those energies' mean size. The clean slab has no moment in rev-vdW-DF2, but r²SCAN+rVV10 has a magnetic state that is 3 meV an atom lower, which isn't used.", "method": "Plane-wave PAW DFT in our DFT code. rev-vdW-DF2 made the structures and vibrations, from starts that learned potentials proposed, and r²SCAN+rVV10, optB88-vdW and RPBE are single points on those structures. optB88-vdW is close kin to rev-vdW-DF2, so their agreement shows little, and RPBE has no dispersion, so it binds large fragments too weakly. A star marks what is adsorbed. Each fragment is alone in its cell on a clean face, where a film that grows is crowded and rough. Energies are electronic, with no zero-point energy unless they say so. The slab is Rh64, with its lowest 32 atoms held, in a cell of 1.01 nm² by 22.5 Å, with a dipole correction. Its k-mesh is 2×2 shifted for structures and 3×3 shifted for energies, which are extrapolated from a Gaussian smearing of 0.2 eV. Each energy had a search for lower electronic states. rev-vdW-DF2's also tested for a magnet, and the other methods have spin only where it found one. Wavenumbers are with the slab held still, so by the reduced mass the stretch of a bond to one of its atoms is too low, by up to about half where that atom is much the lighter. Reactants and products are each at their lowest found, and apart, from runs that aren't among those timed here. Atoms count as bonded within 1.22 times the sum of their covalent radii plus 0.1 Å, and hollows of different stacking aren't told apart.", "search": "The learned potential PET-MAD began 36 scans and 80 guesses with the bonds half made, and refined the lowest. Another learned potential climbed from 32 copies of the lowest tops. DFT tried 1 of the lowest paths, and a lower one may exist. Moves between sites and conformers are taken to be faster than the step. One calculator jumped between all these structures, which is the likely cause of any warning on its trajectory's energy.", "known_errors": ["Against 15 barriers of small molecules on Ru, Rh, Ir and NiAl, derived from measurements (three are those of functionals that match molecular beams, one of them RPBE), the mean absolute error was 0.41 eV (46% of the mean size) in rev-vdW-DF2, 0.50 (55%) in r²SCAN+rVV10, 0.35 (39%) in optB88-vdW and 0.16 (18%) in RPBE. On average rev-vdW-DF2 put the 7 from the gas 0.56 eV (77%) too low, the 5 splittings on the surface 0.29 eV (31%) too low and the 3 recombinations 0.28 eV (22%) too high. In rev-vdW-DF2, 29 differences between them of over 0.2 eV (0.87 on average) were 58% off, and 86% had the right sign. So rev-vdW-DF2 missed our pass mark (0.2 eV and 25%, with differences under 50% off and 85% right in sign). RPBE met it. Trends between faces are barely tested. No measured case had a halogen, a precursor or a large ligand, or was on Mo or a silicide.", "A random 162 steps were searched again on PET-MAD alone, about three times as hard and from another seed. In rev-vdW-DF2 its top was over 0.1 eV lower (about 14% of a typical barrier) in 24, and that much higher in 11. Only 10 of the lower ones were converged saddles that lead to the products, and those were at most 0.5 eV lower.", "As a test of the program alone, VASP made r²SCAN+rVV10 single points on the same structures for 1099 steps of smaller fragments without spin. Its barriers differed from our DFT code's by a mean 0.004 eV (0.6% of their mean size), and by at most 0.03."], "outcome": "On the lowest proposed path DFT couldn't converge this step's saddle, so the barrier is only an estimate, which may be too high or too low. The top is no stationary point: DFT relaxed it with its reacting coordinates held where PET-MAD's path was highest, and with springs on any other bond within the adsorbate that was about to part. ", "reaction_energy_eV": {"rev-vdW-DF2": -0.5, "r²SCAN+rVV10": -0.56, "optB88-vdW": -0.5, "RPBE": -0.45, "range": "0.11 eV, 22% of their mean size (0.06 eV without RPBE)", "signs": "agree"}, "in_rev-vdW-DF2": {"apart": {"CH3CH*": "C to 3 Rh; H to 1 Rh", "O*": "O to 3 Rh", "CH3C*": "C to 3 Rh", "OH*": "O to 3 Rh"}, "at_the_top": {"bonds_to_the_slab_Å": {"C1–Rh(s)": [1.96, 1.98, 2.02], "H2–Rh(s)": [1.71], "O7–Rh(s)": [2.06, 2.1, 2.14]}, "own_bonds_Å": {"C1–C3": 1.49, "C3–H4": 1.1, "C3–H5": 1.1, "C3–H6": 1.1}, "bader_charge_e": -0.69, "bader_charges_e": {"C1": -0.31, "H2": 0.25, "C3": 0.03, "H4": 0.04, "H5": 0.04, "H6": 0.04}, "work_function_eV": {"clean": 5.43, "with_it": 4.98}, "d_band_centre_of_the_bonded_atoms_when_clean_eV": -1.77, "largest_move_of_a_slab_atom_Å": 0.17, "wavenumbers_cm-1": "1369i 111 152 165 189 264 380 419 437 473 545 945 950 1088 1323 1386 1394 1594 2914 2980 2988", "structure_Å": "C1 0.00 0.00 1.29; H2 -2.39 1.70 1.74; C3 0.03 -0.04 2.78; H4 0.96 0.41 3.15; H5 -0.82 0.52 3.20; H6 -0.02 -1.08 3.13; O7 -1.40 2.55 1.48; Rh(s) -1.40 -0.70 0.08; Rh(s) 1.37 -0.69 0.07; Rh(s) -0.01 1.68 0.17; Rh(s) -2.77 1.68 0.07; Rh(s) -1.37 4.04 0.06"}}, "run_times": ["a search for a fragment's poses with the learned potential PET-MAD (70 atoms): 148 s on 16 vCPUs (AMD EPYC).", "a search for a step's saddles with the learned potential PET-MAD (71 atoms): 2,357 s on 16 vCPUs (AMD EPYC).", "rev-vdW-DF2 search for a saddle and its ends in our DFT code, with the learned potential PET-MAD choosing the steps (71 atoms): 2,339 s on 16 vCPUs (AMD EPYC).", "rev-vdW-DF2 relaxation of a slab in our DFT code (64 atoms): 27 s on 16 vCPUs (AMD EPYC).", "rev-vdW-DF2 single point on a slab in our DFT code, with a search for lower electronic states, 3 runs (64 to 71 atoms): 21 to 254 s each on 16 vCPUs (AMD EPYC).", "r²SCAN+rVV10 single point on a slab in our DFT code, with a search for lower electronic states, 2 runs (64 to 71 atoms): 103 to 165 s each on 16 vCPUs (AMD EPYC).", "optB88-vdW single point on a slab in our DFT code, with a search for lower electronic states, 2 runs (64 to 71 atoms): 43 to 52 s each on 16 vCPUs (AMD EPYC).", "RPBE single point on a slab in our DFT code, with a search for lower electronic states, 2 runs (64 to 71 atoms): 26 to 44 s each on 16 vCPUs (AMD EPYC).", "searches for saddles and their ends with a learned potential, and not DFT (71 atoms): 12 s on one shared H100.", "rev-vdW-DF2 force constants of an adsorbate by finite differences in our DFT code, 2 runs (71 atoms): 236 to 259 s each on 16 vCPUs (AMD EPYC)."]}